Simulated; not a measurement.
{"formula": "SrRhGa2", "space_group": "Cmcm", "property": "optical response and colour of a metal", "method": {"name": "r²SCAN", "program": "dft", "known_error": "In our tests on 21 metals, its reflectance near 633 nm missed the measured one by 4 percentage points in the median, but by 19 to 28 in copper, TiN and AuAl₂, and in an earlier test by 38 in VN."}, "notes": ["The spectrum is that of independent particles, without local fields or spin–orbit coupling. The free electrons' damping isn't calculated, but taken as 0.1 eV. The transitions between bands are smeared by 0.1 eV, and their lifetimes, which would smooth peaks and dips, are left out.", "A reflectance is a flat surface's at normal incidence, and the colour is that of its mirror reflection in daylight. They and ε are means over polarisations. The film is free-standing and has that mean ε, and the sunlight is AM1.5G. The sphere is far smaller than the wavelength, and a value for a range is a mean over photon energy.", "The lowest plasmon is taken as the first energy at which ε₁ rises through zero with an ε₂ under 2, or under 5 if that zero is sharp. The strongest peak of energy loss can lie far higher. Over 8 eV ε₁ often grazes zero, so the plasmon can be many eV wide, and another zero could have counted. Its energy hasn't been tested against measurement."], "values": {"unscreened_plasma_energy_of_free_electrons_eV": 4.66, "least_unscreened_plasma_energy_over_polarisations_eV": 3.12, "polarisation_of_plasmon_and_onset": "along a", "lowest_plasmon_eV": 12.93, "interband_onset_eV": null, "reflectance_percent": {"450 nm": 39, "550 nm": 53, "633 nm": 67, "650 nm": 67}, "permittivity_at_633_nm": {"ε1": -7.7, "ε2": 9.8}, "interband_ε2": {"0.5 eV": 57, "0.75 eV": 34, "1 eV": 29, "1.25 eV": 25, "1.5 eV": 22, "2 eV": 8.9, "3 eV": 6.9, "5 eV": 4.9}, "plasmonic_quality_−ε1/ε2_at_633_nm": 0.79, "colour_CIELAB": {"L*": 79, "a*": 4, "b*": 16, "C*": 16}, "sunlight_absorbed_by_an_opaque_piece_percent": 39, "daylight_through_a_10_nm_film_percent": 44, "width_of_hyperbolic_range_eV": 0.0, "absorption_of_a_small_sphere_in_water_um2_per_um3": {"400 to 700 nm": 29, "700 to 1350 nm": 5.3}, "mean_interband_ε2_from_800_to_2500_nm": 32}, "structure": {"cell": {"a": 4.167, "b": 11.215, "c": 7.275}, "sites": [["Sr", "4c", 0, 0.0529, 0.25], ["Rh", "4c", 0, 0.7832, 0.25], ["Ga", "8f", 0, 0.3255, 0.0581]], "relaxed_in": "r²SCAN", "starting_structure": "a calculated one from the Alexandria database"}, "ground_state": {"method": "r²SCAN", "program": "dft", "energy_above_hull_meV_per_atom": 56, "magnetic_order": "none"}, "notes_on_the_results": {"notes": ["The free electrons' plasma energy is 4.66 eV (5.4 along a, 3.1 along b and 5.2 along c). The plasmon is given for light polarised along a, where the crystal conducts best. That polarisation's ε₁ first rises through zero at 3.50 eV, but with an ε₂ of 6.8 that is too damped to count as a plasmon. The lowest zero that is sharp, or has little loss, is the plasmon at 12.93 eV.", "Up to 8 eV, the mean ε₂ of the transitions between bands has a local peak of 5.5 at 6.5 eV. For light polarised along a, the ε₂ of the transitions between bands is already over 1 at 0.3 eV, the lowest energy that is looked at, so no onset is given. A clear window, in which it stays under 1 just above the plasmon, is looked for only where the plasmon lies under 5 eV.", "At 633 nm, by axis, ε is −13 + 6.7i along a, −0.54 + 15i along b and −9.8 + 7.2i along c. Depending on the polarisation, it reflects 79% along a, 50% along b and 72% along c, a contrast of 29 points.", "The absorption of a small sphere of it in water has no strong, clear peak between 0.5 and 5 eV, but rises to 82 μm² per μm³ by 5 eV. The sphere's plasmon needs ε₁ near −3.5 and a small ε₂.", "From 3.85 eV to 5.92 eV, ε₁ is negative for one polarisation and positive for another, and that is the widest of several such stretches. But to count as hyperbolic it has to be larger in size than ε₂ in both, and no such range is 0.05 eV wide. Within that stretch it comes nearest at 5.40 eV, where ε is −0.88 + 5.3i along a, 1.2 + 4.0i along b and −1.3 + 4.2i along c."]}, "run_times": {"this_property": ["r²SCAN single point with independent-particle optics (8 atoms, 384 k-points, 124 bands, k·p interpolation between the k-points): 2.1 min on 4 vCPUs (AMD EPYC)."]}}